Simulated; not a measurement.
{"formula": "Er2Ni21B6", "space_group": "Fm-3m", "property": "plasma frequency and Fermi velocity", "method": {"name": "r²SCAN", "program": "Our DFT code and BoltzTraP2 26.3.1", "known_error": "In our tests on 28 metals, its plasma frequencies missed the measured ones by 13% in the median and were mostly too high, most of all in the magnets Fe and FeSn, at 1.7 and 2.6 times the measured."}, "notes": ["BoltzTraP2 interpolated the bands from 73 irreducible k-points. The sums over the Fermi surface are at 300 K, without spin–orbit coupling. The plasma frequency is Drude's, unscreened. All electrons are taken to have one mean free path λ, which isn't calculated. Correlations that make electrons heavier are left out.", "These are the figures of the magnetic order that is given, and can change much with that order.", "The remaining notes are on the crystal's structure and ground state.", "Er is calculated as trivalent, with its 4f electrons held in the core, so their moment and levels are left out. Its PAW file is pslibrary's, regenerated with an added f projector that was set by agreement with VASP."], "caution": "The crystal's structure or ground state is in some doubt; see the notes after the results.", "values": {"plasma_frequency_eV": 2.75, "rms_fermi_velocity_1e5_m_per_s": 2.51, "resistivity_times_mean_free_path_1e-16_ohm_m2": 19.2, "spin_polarisation_of_current_percent": 25}, "structure": {"cell": {"a": 10.551}, "sites": [["Er", "8c", 0.25, 0.25, 0.25], ["Ni", "4a", 0, 0, 0], ["Ni", "32f", 0.3874, 0.3874, 0.3874], ["Ni", "48h", 0, 0.1684, 0.1684], ["B", "24e", 0.2704, 0, 0]], "relaxed_in": "r²SCAN", "starting_structure": "a calculated one from the Materials Project"}, "ground_state": {"method": "r²SCAN", "program": "our DFT code", "energy_above_hull_meV_per_atom": 0, "magnetic_order_without_4f_moments": "ferromagnetic"}, "notes_on_the_results": {"notes": ["The mean plasma frequency is 2.18 eV for the majority spin and 1.68 eV for the minority spin, which add in squares. In these sums the two spins have 0.22 and 0.25 states per eV and atom, with root-mean-square velocities of 2.92 and 2.10 × 10⁵ m/s. With one relaxation time, the current's spin polarisation is 25%, in favour of the majority spin.", "The remaining notes are on the crystal's structure and ground state.", "DFT often gives a metal weak moments, outside its 4f shells, that the real one lacks, so this one's may not be real. In the real crystal, ordered 4f spins can induce such weak moments, and set their order."]}, "run_times": {"this_property": ["Our DFT code, r²SCAN single point with band energies, 7 runs (29 atoms, 8×8×8 k-mesh, spin-polarised): from 22 s (bands at 20 k-points) to 3.2 min (bands at 160 k-points) on 16 vCPUs, summing to 12 min.", "BoltzTraP2, band interpolation and Boltzmann transport, 3 runs (29 atoms, 32 bands): from 8 s (20 irreducible k-points) to 9 s (73 irreducible k-points) on 4 vCPUs (Intel Xeon), summing to 25 s.", "Together these used 3.2 vCPU-hours."]}}